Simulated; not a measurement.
{"formula": "Sr2Al2GeO7", "space_group": "P2_1", "property": "electric field gradients and quadrupole couplings", "method": {"name": "r²SCAN", "program": "dft", "known_error": "In our tests on 74 crystals, 83 quadrupole couplings of various elements lay typically 10% from the measured ones, and within 25% four times in five, though small ones can be far off."}, "notes": ["The gradients are for atoms at rest. Vzz is the tensor's principal value of largest size. A coupling is the size of eQVzz/h, for the isotope's tabulated quadrupole moment Q (Stone, IAEA, INDC(NDS)-0833, 2021). A site's number counts its element's sites in the structure's order.", "The remaining notes are on the crystal's structure and ground state.", "The gap in r²SCAN is typically 20 to 30% too narrow, by our tests."], "structure": {"cell": {"a": 5.337, "b": 7.921, "c": 7.93, "beta": 90.72}, "sites": [["Sr", "2a", 0.0058, 0, 0.3988], ["Sr", "2a", 0.0176, 0.3219, 0.0749], ["Al", "2a", 0.4681, 0.5225, 0.8949], ["Al", "2a", 0.4991, 0.6673, 0.25], ["Ge", "2a", 0.4644, 0.8097, 0.6082], ["O", "2a", 0.2101, 0.0236, 0.111], ["O", "2a", 0.2135, 0.3069, 0.3924], ["O", "2a", 0.3114, 0.7452, 0.4184], ["O", "2a", 0.3182, 0.335, 0.8236], ["O", "2a", 0.3187, 0.0051, 0.6519], ["O", "2a", 0.3237, 0.5744, 0.0874], ["O", "2a", 0.3295, 0.6747, 0.7572]], "relaxed_in": "r²SCAN", "starting_structure": "a guess, made by putting other elements into another crystal's structure, and relaxing or resizing it with learned potentials"}, "values": {"sites": {"Sr1": {"Vzz_1e21_V_per_m2": -5.61, "asymmetry": 0.36, "isotope": "87Sr", "quadrupole_coupling_size_MHz": 41.4, "highest_NQR_line_MHz": 6.82}, "Sr2": {"Vzz_1e21_V_per_m2": -7.81, "asymmetry": 0.53, "isotope": "87Sr", "quadrupole_coupling_size_MHz": 57.6, "highest_NQR_line_MHz": 9.37}, "Al1": {"Vzz_1e21_V_per_m2": -2.47, "asymmetry": 0.67, "Vzz_axis": "towards a neighbouring O", "isotope": "27Al", "quadrupole_coupling_size_MHz": 8.77, "highest_NQR_line_MHz": 2.45}, "Al2": {"Vzz_1e21_V_per_m2": 1.99, "asymmetry": 0.37, "Vzz_axis": "at 77° to its shortest bond (to O)", "isotope": "27Al", "quadrupole_coupling_size_MHz": 7.06, "highest_NQR_line_MHz": 2.06}, "Ge": {"Vzz_1e21_V_per_m2": -6.86, "asymmetry": 0.13, "isotope": "73Ge", "quadrupole_coupling_size_MHz": 32.5, "highest_NQR_line_MHz": 5.41}, "O1": {"Vzz_1e21_V_per_m2": 1.6, "asymmetry": 0.44, "isotope": "17O", "quadrupole_coupling_size_MHz": 0.99, "highest_NQR_line_MHz": 0.287}, "O2": {"Vzz_1e21_V_per_m2": 10.3, "asymmetry": 0.03, "isotope": "17O", "quadrupole_coupling_size_MHz": 6.35, "highest_NQR_line_MHz": 1.9}, "O3": {"Vzz_1e21_V_per_m2": 8.26, "asymmetry": 0.34, "isotope": "17O", "quadrupole_coupling_size_MHz": 5.11, "highest_NQR_line_MHz": 1.5}, "O4": {"Vzz_1e21_V_per_m2": 2.47, "asymmetry": 0.77, "isotope": "17O", "quadrupole_coupling_size_MHz": 1.53, "highest_NQR_line_MHz": 0.419}, "O5": {"Vzz_1e21_V_per_m2": 8.36, "asymmetry": 0.33, "isotope": "17O", "quadrupole_coupling_size_MHz": 5.17, "highest_NQR_line_MHz": 1.52}, "O6": {"Vzz_1e21_V_per_m2": 2.56, "asymmetry": 0.67, "isotope": "17O", "quadrupole_coupling_size_MHz": 1.58, "highest_NQR_line_MHz": 0.442}, "O7": {"Vzz_1e21_V_per_m2": 7.6, "asymmetry": 0.25, "isotope": "17O", "quadrupole_coupling_size_MHz": 4.7, "highest_NQR_line_MHz": 1.39}}}, "ground_state": {"method": "r²SCAN", "program": "dft", "energy_above_hull_meV_per_atom": 0, "magnetic_order": "none"}, "notes_on_the_results": {"notes": ["By Löwdin's projections, Al1's p orbital along the axis of Vzz holds 0.44 electrons, and the two across it 0.41 each on average; Al2's p orbital along the axis of Vzz holds 0.38 electrons, and the two across it 0.41 each on average. These counts move charge from anions to cations, so they compare only between sites with like neighbours, and to about 0.03 electron. In our tests an imbalance of under 0.2 electron followed the gradient poorly."]}, "run_times": {"this_property": ["r²SCAN single point with electric field gradients (24 atoms, 126 k-points): 10 s on 16 vCPUs (AMD EPYC).", "r²SCAN single point (24 atoms, 126 k-points): 15 s on 16 vCPUs (AMD EPYC).", "Together these used 6.7 vCPU-minutes."]}}